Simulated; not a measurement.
{"formula": "Hf4AlC3", "space_group": "P6_3/mmc", "property": "Bader charges", "method": {"name": "r²SCAN, with Bader's analysis of the density", "program": "our DFT code", "known_error": "In our tests on over 100 crystals, our DFT code's and VASP's mean charges of an element differed by 0.01 e in the median, and by about 0.3 e at most, in perchlorates, where our DFT code's match a calculation with all the electrons."}, "notes": ["Sites are numbered by element in the order of the structure's list, and are given only where an element's atoms differ by 0.05 e or more.", "A Bader charge is not an oxidation state: in a salt it's usually smaller, and in an alloy it also counts how the atoms share the space.", "Our own script averages the atoms' charges, and gives any maximum of the density on a bond between two like atoms of a non-metal or metalloid to those atoms.", "Electrons between the atoms, as in an electride, count as an atom's unless the density has a maximum there.", "The values leave out spin–orbit coupling."], "values": {"mean_charges_e": {"Hf": 1.83, "Al": -0.91, "C": -2.14}, "charges_of_unlike_sites_e": {"Hf1": 1.65, "Hf2": 2.01}, "mean_basin_volumes_Å3": {"Hf": 12.6, "Al": 24.5, "C": 13.9}}, "structure": {"cell": {"a": 3.287, "c": 24.914}, "sites": [["Hf", "4e", 0, 0, 0.1563], ["Hf", "4f", "1/3", "2/3", 0.0519], ["Al", "2c", "1/3", "2/3", 0.25], ["C", "2a", 0, 0, 0], ["C", "4f", "1/3", "2/3", 0.6097]], "relaxed_in": "r²SCAN", "starting_structure": "a calculated one from the Open Quantum Materials Database"}, "ground_state": {"method": "r²SCAN", "program": "our DFT code", "energy_above_hull_meV_per_atom": 0, "magnetic_order": "none"}, "run_times": {"this_property": ["Our DFT code, r²SCAN single point with Bader charges (16 atoms, 450 k-points): 56 s on 4 vCPUs (AMD EPYC)."]}}